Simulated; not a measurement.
{"material": "amorphous SiO₂/largely crystalline HfO₂ with an oxide layer of 75% Sr and 25% Ho", "family": "dipole layers between amorphous silica and largely crystalline hafnia", "design": {"dopant": "Sr", "codopant": "Ho", "share": 25}, "added_cations_1e14_per_cm2": {"Ho": 1.81, "Sr": 5.44}, "method": "Learned potentials made this structure. NEP89 quenched the two films, and PET-MAD relaxed them, and then, with every mass set to 25 u, melted the middle of the stack at 5000 K, held it at 3200 K for 4.5 ps, cooled it to 1400 K in 9 ps and then to 100 K, and relaxed it. r²SCAN in our DFT code at 500 eV (PAW, Γ point, dipole correction) then relaxed it for up to 12 steps, towards 0.12 eV/Å. Atoms tagged 0 stayed where the potentials put them, and those tagged 2 moved as one body. The undoped stacks' and crystalline oxides' values were calculated beforehand in our DFT code, with the same PAW files. A threshold shift is the vacuum step of a blank, which is the same stack with a layer of HfO₂, less this stack's. The learned potential is poor for open 4f shells, so it melted Y in place of Ho, and only the DFT relaxation tells the two apart. There Ho is trivalent, with its 4f electrons held in the core, so their levels are left out of the gap.", "check_against_measurements": "This method missed its check: for six elements, differences between mean shifts were 0.32 V off, where 0.25 was allowed and predicting no change gives 0.44. That supports a large change's direction, and not its size. The other quantities are unchecked. No measured shift was compared for Ho. Measured with Sr alone, in other stacks: the most negative of five caps of unknown dose (Kirsch et al., Applied Physics Letters, 2008), whose shifts were 0.25 to 0.6 V in size (Sivasubramani et al., VLSI Symposium 2007).", "limits": "There is no silicon channel, gate metal or fixed charge, and the layer was put at the interface by hand. The potentials have no explicit long-range electrostatics. PET-MAD's energies favour large dipoles more than r²SCAN's do, so it probably exaggerates differences between layers. The slab's free faces can set its gap. The melt's height is fixed by an assumed volume for each oxide, which the added thickness mostly repeats.", "note": "This is one small glass. Its step scatters from glass to glass by 0.6 to 1.2 V, depending on the layer, so only the mean of many is a prediction. A state's shares are as our DFT code divides it among the atoms, and another division would give other shares.", "caution": "Some of these results are doubtful; see the notes after them.", "zero_of_the_shifts": "The blank only adds HfO₂ to HfO₂, which should shift nothing, yet its vacuum step lies 0.26 ± 0.05 V from that of the stack with no layer, for an unknown cause. So the zero of these shifts is unsure by about that much, and those from the blank were mostly more negative than the measured ones.", "threshold_shift_of_all_cells_V": {"mean": -0.954, "standard_error": 0.081, "cells": 128, "mean_from_the_stack_with_no_layer": -0.689}, "r2SCAN": {"vacuum_step_hafnia_less_silica_eV": -1.695, "slab_gap_eV": 3.663, "highest_filled_state_shares": {"O": 0.94, "Si": 0.04, "Hf": 0.0, "Sr": 0.01, "Ho": 0.0}, "lowest_empty_state_shares": {"O": 0.39, "Si": 0.0, "Hf": 0.61, "Sr": 0.0, "Ho": 0.0}, "threshold_shift_V": -0.249, "largest_force_left_eV_per_angstrom": 0.231, "dopants": {"Ho": {"effective_coordination_number": 5.94, "oxygen_bond_angstrom": 2.266, "share_of_its_oxygens_on_Si": 0.36, "share_of_its_oxygens_on_Hf": 0.64}, "Sr": {"effective_coordination_number": 5.18, "oxygen_bond_angstrom": 2.579, "share_of_its_oxygens_on_Si": 0.81, "share_of_its_oxygens_on_Hf": 0.3}}, "Si_O_Si_bridges": 41, "oxygens_on_one_Si": 15, "O_O_bonds": 0}, "structure_from_the_learned_potentials": {"cell_angstrom": [10.5, 10.5, 29.0], "elements": "O O O O O Si Si O Si Si Si Si O O O O O O Si O O O Si O Si Si O Si Si O O O O O O Si O O O O Si O O O O Si Si Si O O O Si Si Si O O O O O O O Si O O O Si O O Si Si O O Hf Hf O Hf Hf O Hf O O O O O Hf O O O O Hf O O Hf Hf Hf Hf Hf O Hf O O Hf Hf O O O O O O O O Hf O O Hf O Hf O O O O O Hf O O Hf O O O O O Hf O O O O Hf O Hf O O O Hf O O O O O Sr Sr Sr Sr Ho O O Sr O O Ho O Sr", "tags": "11100010101011010011110001001100010111001110101101010011110111000111000021212112221112111112212111112221211122222222222121111112212221112112122211111111111111111", "positions_angstrom": [[7.556, 1.157, 9.624], [0.986, 7.801, 9.619], [0.59, 8.241, 12.49], [3.056, 2.138, 5.359], [9.836, 2.84, 7.652], [6.588, 8.017, 8.609], [9.018, 4.516, 11.566], [6.633, 6.939, 7.405], [2.545, 8.262, 9.396], [5.746, 5.693, 6.917], [4.298, 2.616, 11.151], [9.728, 3.36, 6.098], [8.979, 10.204, 10.723], [2.699, 9.288, 13.583], [7.892, 8.933, 8.454], [4.604, 1.378, 12.208], [4.562, 0.267, 6.526], [6.863, 2.815, 7.592], [4.947, 5.859, 14.779], [9.952, 4.07, 12.905], [8.724, 3.089, 10.84], [6.573, 7.385, 10.067], [1.737, 2.535, 6.193], [1.404, 1.349, 7.269], [3.181, 6.99, 6.772], [0.825, 6.175, 10.064], [0.522, 5.616, 8.601], [4.098, 9.515, 7.393], [6.225, 8.36, 13.848], [1.628, 10.449, 11.422], [2.936, 9.624, 8.545], [5.341, 8.984, 8.282], [10.031, 4.957, 6.223], [9.486, 1.384, 12.55], [1.696, 6.51, 6.371], [1.607, 1.482, 10.988], [3.05, 8.352, 10.968], [3.497, 6.497, 14.966], [3.284, 7.019, 8.407], [5.412, 4.876, 8.278], [5.891, 0.595, 12.803], [0.508, 1.694, 9.798], [4.066, 3.995, 11.881], [1.871, 3.975, 6.961], [2.976, 2.052, 10.383], [6.883, 3.196, 5.997], [10.409, 2.511, 13.195], [0.142, 3.749, 15.991], [3.531, 8.483, 6.27], [9.32, 4.71, 16.05], [0.426, 2.668, 5.237], [1.973, 9.023, 12.164], [5.512, 3.273, 8.392], [0.095, 1.511, 8.224], [9.906, 5.733, 10.83], [4.892, 4.286, 14.435], [2.081, 5.697, 10.884], [1.348, 2.391, 12.396], [6.562, 4.777, 5.868], [7.105, 1.3, 12.077], [5.709, 6.826, 13.546], [8.377, 10.334, 9.173], [9.449, 0.382, 8.127], [4.343, 6.039, 6.192], [8.344, 2.953, 5.39], [8.401, 1.408, 11.128], [5.398, 2.905, 9.955], [2.229, 6.911, 19.453], [0.892, 5.282, 7.063], [4.426, 1.811, 6.15], [4.299, 2.592, 7.573], [5.72, 2.302, 5.302], [7.35, 1.715, 23.333], [0.543, 2.927, 19.526], [2.097, 0.572, 23.752], [0.403, 7.748, 19.58], [3.85, 1.722, 23.332], [6.155, 0.93, 14.371], [9.113, 10.401, 18.302], [2.094, 5.826, 23.76], [0.347, 2.975, 21.754], [9.097, 8.265, 23.702], [5.704, 9.358, 20.166], [5.561, 8.817, 15.277], [7.153, 3.012, 19.633], [5.602, 0.572, 23.756], [4.137, 7.126, 17.651], [1.553, 7.866, 16.093], [9.152, 3.904, 19.865], [5.722, 0.208, 18.683], [4.087, 4.267, 17.804], [0.345, 5.501, 21.946], [3.845, 6.976, 23.33], [1.922, 0.065, 18.323], [9.098, 9.633, 22.223], [5.644, 5.714, 17.974], [7.408, 7.913, 19.625], [7.703, 1.242, 18.944], [8.997, 5.336, 18.177], [9.09, 6.717, 19.897], [9.095, 5.824, 23.763], [0.347, 1.718, 23.333], [5.599, 9.636, 22.227], [5.612, 6.904, 19.687], [5.597, 5.828, 23.759], [5.591, 4.333, 20.109], [3.898, 9.751, 18.293], [7.533, 6.675, 17.96], [7.35, 0.25, 21.935], [5.597, 3.014, 23.707], [9.098, 3.01, 23.715], [2.096, 9.639, 22.224], [2.094, 8.267, 23.696], [0.346, 8.227, 21.743], [7.348, 6.972, 23.332], [0.346, 0.254, 21.937], [9.097, 4.382, 22.241], [7.357, 2.973, 21.754], [5.594, 8.268, 23.702], [5.31, 1.906, 19.585], [3.848, 8.228, 21.744], [2.037, 4.177, 20.116], [3.82, 3.33, 19.576], [1.579, 4.382, 15.612], [8.889, 0.068, 16.272], [6.972, 10.237, 15.803], [0.217, 6.282, 18.042], [7.352, 8.222, 21.746], [3.846, 5.5, 21.947], [10.45, 2.513, 14.845], [3.851, 0.254, 21.94], [5.597, 4.388, 22.238], [2.099, 3.013, 23.707], [5.69, 0.878, 16.814], [8.979, 9.319, 20.044], [6.032, 5.911, 15.982], [0.346, 6.974, 23.329], [7.189, 4.125, 18.005], [3.858, 8.062, 19.537], [9.096, 0.567, 23.753], [0.286, 9.182, 18.112], [7.349, 5.5, 21.946], [2.094, 4.386, 22.236], [3.849, 2.975, 21.75], [2.076, 9.392, 20.083], [2.306, 0.29, 16.389], [2.481, 1.926, 18.946], [5.787, 9.44, 12.67], [4.724, 6.008, 10.743], [3.98, 2.401, 15.8], [7.489, 4.381, 14.422], [0.059, 9.219, 14.844], [3.325, 8.867, 15.625], [7.776, 5.29, 12.187], [7.798, 8.678, 14.146], [2.243, 4.942, 13.168], [7.2, 9.363, 17.943], [0.204, 3.384, 17.605], [2.208, 6.102, 17.053], [0.102, 1.059, 19.042], [8.681, 7.862, 11.585]]}, "structure_after_r2SCAN": {"cell_angstrom": [10.5, 10.5, 29.0], "elements": "O O O O O Si Si O Si Si Si Si O O O O O O Si O O O Si O Si Si O Si Si O O O O O O Si O O O O Si O O O O Si Si Si O O O Si Si Si O O O O O O O Si O O O Si O O Si Si O O Hf Hf O Hf Hf O Hf O O O O O Hf O O O O Hf O O Hf Hf Hf Hf Hf O Hf O O Hf Hf O O O O O O O O Hf O O Hf O Hf O O O O O Hf O O Hf O O O O O Hf O O O O Hf O Hf O O O Hf O O O O O Sr Sr Sr Sr Ho O O Sr O O Ho O Sr", "tags": "11100010101011010011110001001100010111001110101101010011110111000111000021212112221112111112212111112221211122222222222121111112212221112112122211111111111111111", "positions_angstrom": [[7.47, 1.19, 9.429], [0.974, 7.869, 9.553], [0.755, 8.005, 12.443], [3.056, 2.138, 5.359], [9.836, 2.84, 7.652], [6.588, 8.017, 8.609], [9.035, 4.537, 11.434], [6.633, 6.939, 7.405], [2.56, 8.251, 9.367], [5.746, 5.693, 6.917], [4.109, 2.665, 11.147], [9.728, 3.36, 6.098], [8.841, 10.299, 10.687], [2.775, 9.298, 13.468], [7.892, 8.933, 8.454], [4.474, 1.49, 12.313], [4.562, 0.267, 6.526], [6.863, 2.815, 7.592], [4.973, 5.751, 14.355], [10.158, 4.039, 12.593], [8.68, 3.175, 10.601], [6.564, 7.372, 10.063], [1.737, 2.535, 6.193], [1.404, 1.349, 7.269], [3.181, 6.99, 6.772], [0.796, 6.261, 10.012], [0.522, 5.616, 8.601], [4.098, 9.515, 7.393], [6.036, 8.331, 13.395], [1.547, 10.232, 11.255], [2.936, 9.624, 8.545], [5.341, 8.984, 8.282], [10.031, 4.957, 6.223], [9.213, 1.538, 12.429], [1.696, 6.51, 6.371], [1.569, 1.293, 10.936], [3.128, 8.283, 10.912], [3.508, 6.305, 14.664], [3.284, 7.019, 8.407], [5.412, 4.876, 8.278], [5.856, 0.653, 12.554], [0.467, 1.661, 9.802], [3.686, 3.985, 11.878], [1.871, 3.975, 6.961], [2.942, 1.876, 10.351], [6.883, 3.196, 5.997], [10.357, 2.47, 13.019], [0.007, 3.78, 15.701], [3.531, 8.483, 6.27], [9.212, 4.762, 15.693], [0.426, 2.668, 5.237], [2.055, 8.913, 12.087], [5.512, 3.273, 8.392], [0.095, 1.511, 8.224], [9.865, 5.833, 10.761], [5.07, 4.162, 14.091], [2.077, 5.783, 10.766], [1.296, 2.018, 12.418], [6.562, 4.777, 5.868], [6.862, 1.536, 11.728], [5.513, 6.809, 13.063], [8.324, 10.362, 9.112], [9.449, 0.382, 8.127], [4.343, 6.039, 6.192], [8.344, 2.953, 5.39], [8.271, 1.532, 10.941], [5.251, 3.016, 9.982], [2.155, 6.854, 19.042], [0.892, 5.282, 7.063], [4.426, 1.811, 6.15], [4.299, 2.592, 7.573], [5.72, 2.302, 5.302], [7.216, 1.64, 22.909], [0.418, 2.865, 19.168], [1.963, 0.497, 23.328], [0.304, 7.689, 19.154], [3.715, 1.647, 22.908], [6.349, 0.931, 14.068], [8.98, 10.354, 17.907], [1.96, 5.75, 23.336], [0.212, 2.9, 21.33], [8.963, 8.19, 23.278], [5.557, 9.323, 19.724], [5.413, 8.744, 14.834], [7.015, 2.966, 19.199], [5.467, 0.496, 23.332], [4.071, 7.163, 17.215], [1.564, 7.674, 15.756], [9.001, 3.857, 19.499], [5.587, 0.163, 18.199], [3.94, 4.371, 17.457], [0.21, 5.425, 21.522], [3.71, 6.9, 22.906], [1.768, 0.034, 17.955], [8.963, 9.558, 21.799], [5.573, 5.708, 17.497], [7.291, 7.864, 19.212], [7.535, 1.198, 18.459], [8.912, 5.296, 17.811], [8.983, 6.68, 19.504], [8.96, 5.748, 23.339], [0.212, 1.643, 22.909], [5.464, 9.561, 21.803], [5.502, 6.842, 19.263], [5.462, 5.752, 23.335], [5.473, 4.254, 19.715], [3.724, 9.689, 17.878], [7.454, 6.648, 17.565], [7.215, 0.175, 21.511], [5.462, 2.938, 23.283], [8.964, 2.935, 23.291], [1.962, 9.564, 21.8], [1.959, 8.191, 23.272], [0.212, 8.151, 21.319], [7.213, 6.897, 22.908], [0.212, 0.178, 21.513], [8.962, 4.307, 21.816], [7.222, 2.898, 21.33], [5.459, 8.193, 23.278], [5.157, 1.881, 19.046], [3.713, 8.152, 21.32], [1.906, 4.14, 19.702], [3.692, 3.31, 19.133], [1.448, 4.362, 15.314], [8.817, -0.031, 15.889], [6.929, 10.034, 15.401], [0.147, 6.218, 17.681], [7.217, 8.147, 21.322], [3.712, 5.424, 21.523], [10.246, 2.499, 14.659], [3.716, 0.178, 21.516], [5.463, 4.312, 21.814], [1.964, 2.938, 23.283], [5.425, 0.604, 16.3], [8.846, 9.278, 19.635], [6.046, 5.932, 15.551], [0.211, 6.899, 22.905], [7.078, 4.086, 17.577], [3.766, 8.016, 19.132], [8.961, 0.492, 23.329], [0.153, 9.12, 17.678], [7.215, 5.424, 21.522], [1.96, 4.311, 21.812], [3.714, 2.9, 21.326], [1.923, 9.323, 19.671], [2.054, 0.12, 16.012], [2.309, 1.901, 18.556], [5.685, 9.532, 12.294], [4.666, 5.898, 10.677], [3.853, 2.15, 14.796], [7.43, 3.855, 14.231], [0.212, 9.256, 14.746], [3.34, 8.744, 15.556], [7.822, 5.191, 12.214], [7.613, 8.628, 13.747], [1.813, 5.516, 13.092], [7.087, 9.291, 17.52], [-0.002, 3.421, 17.304], [2.183, 5.953, 16.774], [-0.052, 1.016, 18.639], [8.643, 7.892, 11.485]]}, "notes_on_the_results": {"known_limit": "Where our DFT code holds a lanthanide's 4f shell in the core, it uses pslibrary's PAW files with an added f projector. That projector was set by agreement with VASP, so a repeat in VASP isn't wholly independent. "}, "run_times": ["melt and quench of 2 cells with the learned potential PET-MAD, 64 runs (161 atoms): 2,515 to 6,656 s each on 4 vCPUs (AMD EPYC, Intel Xeon).", "r²SCAN relaxation in our DFT code, 128 runs (161 atoms): 128 to 1,848 s each on 16 vCPUs (AMD EPYC, Intel Xeon).", "HSE06 single point in our DFT code, 4 runs (161 atoms): 502 to 836 s each on 16 vCPUs (AMD EPYC, Intel Xeon)."]}